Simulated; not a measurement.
{"formula": "LaNi6Ga4", "space_group": "P-6m2", "property": "plasma frequency and Fermi velocity", "method": {"name": "r²SCAN", "program": "The DFT code and BoltzTraP2 26.3.1", "known_error": "In our tests on 28 metals, its plasma frequencies missed the measured ones by 13% in the median and were mostly too high, most of all in the magnets Fe and FeSn, at 1.7 and 2.6 times the measured."}, "notes": ["BoltzTraP2 interpolated the bands from 126 irreducible k-points. The sums over the Fermi surface are at 300 K, without spin–orbit coupling. The plasma frequency is Drude's, unscreened. All electrons are taken to have one mean free path λ, which isn't calculated. Correlations that make electrons heavier are left out."], "structure": {"cell": {"a": 6.812, "c": 3.846}, "sites": [["La", "1a", 0, 0, 0], ["Ni", "3j", 0.5351, 0.4649, 0], ["Ni", "3k", 0.2091, 0.7909, 0.5], ["Ga", "1c", "1/3", "2/3", 0], ["Ga", "3k", 0.7979, 0.2021, 0.5]], "relaxed_in": "r²SCAN", "starting_structure": "a calculated one from the Alexandria database"}, "values": {"plasma_frequency_eV": 3.4, "rms_fermi_velocity_1e5_m_per_s": 3.14, "resistivity_times_mean_free_path_1e-16_ohm_m2": 14.8, "lowest_plasma_frequency_eV": 3.23, "highest_plasma_frequency_eV": 3.72, "resistivity_times_mean_free_path_along_best_axis_1e-16_ohm_m2": 11.8, "resistivity_times_mean_free_path_along_worst_axis_1e-16_ohm_m2": 17.0}, "ground_state": {"method": "r²SCAN", "program": "dft", "energy_above_hull_meV_per_atom": 48, "magnetic_order": "none"}, "notes_on_the_results": {"notes": ["The plasma frequency is 3.23 eV in the ab plane and 3.72 along c, with a root mean square of 3.40. On their own k-mesh, these sums have 0.63 states per eV and atom at the Fermi level.", "The resistivity times λ is 17.0 × 10⁻¹⁶ Ω m² in the ab plane and 11.8 along c, with a harmonic mean of 14.8."]}, "run_times": {"this_property": ["r²SCAN single point with band energies (11 atoms, 360 k-points, bands at 56 k-points): 27 s on 4 vCPUs (AMD EPYC).", "r²SCAN single point with band energies, 2 runs (11 atoms, 360 k-points): 14 s (bands at 126 k-points) and 30 s (bands at 320 k-points) on 16 vCPUs (AMD EPYC).", "BoltzTraP2, band interpolation and Boltzmann transport, 2 runs (11 atoms, 8 bands): 3 s (56 irreducible k-points) and 4 s (126 irreducible k-points) on 4 vCPUs (Intel Xeon).", "Together these used 14 vCPU-minutes."]}}